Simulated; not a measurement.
{"formula": "Ba3PuO6", "space_group": "P2_1/c", "property": "Bader charges", "method": {"name": "r²SCAN+U (U = 1 eV on Pu), with Bader's analysis of the density", "program": "our DFT code", "known_error": "In our tests on over 100 crystals, our DFT code's and VASP's mean charges of an element differed by 0.01 e in the median, and by about 0.3 e at most, in perchlorates, where our DFT code's match a calculation with all the electrons."}, "notes": ["A Bader charge is not an oxidation state: in a salt it's usually smaller, and in an alloy it also counts how the atoms share the space.", "Our own script averages the atoms' charges, and gives any maximum of the density on a bond between two like atoms of a non-metal or metalloid to those atoms.", "The values leave out spin–orbit coupling.", "The remaining notes are on the crystal's structure and ground state.", "With spin–orbit coupling a gap in r²SCAN+U is usually too narrow, so it needn't be nearer the real one than the gap without.", "r²SCAN+U can choose the wrong magnetic order, or give one to a crystal that really has none."], "caution": "The crystal's structure or ground state is in some doubt; see the notes after the results.", "values": {"mean_charges_e": {"Ba": 1.58, "Pu": 2.64, "O": -1.23}, "mean_basin_volumes_Å3": {"Ba": 24.5, "Pu": 13.8, "O": 15.9}}, "structure": {"cell": {"a": 6.288, "b": 6.475, "c": 10.923, "beta": 124.79}, "sites": [["Ba", "2a", 0, 0, 0], ["Ba", "4e", 0.256, 0.0418, 0.7464], ["Pu", "2d", 0.5, 0, 0.5], ["O", "4e", 0.1788, 0.053, 0.2822], ["O", "4e", 0.2736, 0.672, 0.0408], ["O", "4e", 0.395, 0.239, 0.0677]], "relaxed_in": "r²SCAN+U (U = 1 eV on Pu)", "starting_structure": "a guess, made by putting other elements into another crystal's structure, and relaxing or resizing it with learned potentials"}, "ground_state": {"method": "r²SCAN+U", "program": "our DFT code", "energy_above_hull_meV_per_atom": 0, "magnetic_order": "antiferromagnetic"}, "notes_on_the_results": {"notes": ["The remaining notes are on the crystal's structure and ground state.", "The ground state's moments on plutonium are the spins alone, without the orbital moments that spin–orbit coupling brings. The real moments on plutonium, and their order, may be quite different, or they may vanish.", "The ground state's band edges weren't searched for again with spin–orbit coupling, so its gap with that may be too wide."]}, "run_times": {"this_property": ["Our DFT code, r²SCAN+U single point with Bader charges (40 atoms, 54 k-points, spin-polarised): 85 s on 16 vCPUs (AMD EPYC)."]}}